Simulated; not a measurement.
{"formula": "Zr3N4", "space_group": "I-43d", "property": "relaxed structure and ground state", "method": {"name": "r²SCAN0", "program": "dft", "in_general": "The crystal is relaxed with density functional theory in a plane-wave PAW code, using r²SCAN0, a hybrid of r²SCAN with a quarter of exact exchange, with spin. DFT starts from a learned potential's guess (PET-MAD or PET-OMat) where that lies near the starting structure, and from the starting structure too where the guess goes far. A few collinear magnetic orders are tried wherever a moment survives, and the relaxation keeps the starting symmetry unless such an order lowers it. All this is at 0 K, for perfectly ordered crystals, without zero-point energy, spin–orbit coupling, a Hubbard U or long-range dispersion forces. Here r²SCAN relaxes each crystal first and searches its magnetic orders. r²SCAN0 then relaxes it again on a coarser k-mesh, and its energy is corrected to the usual mesh by the change that r²SCAN shows between the two. In HSE06, where we tested it, that leaves an error of about 2 meV per atom in an insulator, and up to 20 in a metal. Where both functionals give a crystal no moments and a gap of over 0.15 eV, and r²SCAN shows that the coarser mesh displaces its structure, that is corrected in the same way.", "caveats": ["r²SCAN0 is meant for wide gaps. In our tests, those that it put under 5 eV were 0.8 eV too wide on average."]}, "structure": {"cell": {"a": 6.747}, "sites": [["Zr", "12a", 0.375, 0, 0.25], ["N", "16c", 0.064, 0.064, 0.064]], "relaxed_in": "r²SCAN0", "starting_structure": "a measured one from the Crystallography Open Database", "before_relaxation": {"space_group": "I-43d", "cell": {"a": 6.74}, "sites": [["Zr", "12a", 0.375, 0, 0.25], ["N", "16c", 0.063, 0.063, 0.063]]}}, "values": {"volume_Å3_per_atom": 10.97, "density_g_per_cm3": 7.13, "formation_energy_eV_per_atom": -1.805, "band_gap_eV": 2.51, "least_direct_gap_eV": 2.51, "magnetic_order": "none"}, "measured": ["Measured at an unlisted temperature: a = 6.740 Å (Zerr et al., Nature Materials, 2003; COD 1533301). That crystal was made under high pressure. The relaxed volume is 0.3% larger. In the measured cell, the relaxed fractional coordinates put every atom within 0.02 Å of its measured place."], "notes_on_the_results": {"notes": ["Relaxed Zr₃N₄: space group I-43d, 14 atoms in the primitive cell, 10.97 Å³ per atom, 7.13 g/cm³", "Neighbours: Zr has 8 N (4 at 2.20 and 4 at 2.48 Å) and 12 Zr (8 at 3.16 and 4 at 3.77 Å). N has 6 Zr (3 at 2.20 and 3 at 2.48 Å).", "Formation energy: −1.805 eV per atom, from ω-Zr (space group P6/mmm; r²SCAN0 puts this form 18 meV per atom lower than hcp Zr) and N₂ molecules.", "Magnetism: no moments.", "r²SCAN had relaxed the crystal to 11.11 Å³ per atom.", "Band gap (r²SCAN0): 2.51 eV, direct, at Γ. On this structure r²SCAN's gap is 1.00 eV, and direct. r²SCAN0 is meant for wide gaps. In our tests, those that it put under 5 eV were 0.8 eV too wide on average."]}, "run_times": {"this_calculation": ["r²SCAN single point, 4 runs (14 atoms): from 4 s (32 k-points) to 7 s (256 k-points) on 4 vCPUs (AMD EPYC), summing to 21 s.", "r²SCAN relaxation (14 atoms, 4×4×4 k-mesh, 5 steps): 4 s on 4 vCPUs (AMD EPYC).", "r²SCAN0 relaxation (14 atoms, 32 k-points, 5 steps): 22 s on 16 vCPUs (AMD EPYC).", "r²SCAN single point with band energies, 2 runs (14 atoms, 4×4×4 k-mesh): 5 s (bands at 2 k-points) and 7 s (bands at 32 k-points) on 4 vCPUs (AMD EPYC).", "r²SCAN0 single point with band energies (14 atoms, 5×5×5 k-mesh, bands at 1 k-point): 63 s on 16 vCPUs (Intel Xeon).", "Together these used 25 vCPU-minutes."]}}